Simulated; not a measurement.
{"formula": "Ca6Fe2Sn7", "space_group": "C2/m", "property": "relaxed structure and formation energy", "method": {"name": "r²SCAN", "program": "dft", "known_error": "On magnetic metals in our tests, it missed measured formation enthalpies by 0.08 eV per atom and volumes by 2% on average. Its competing phases and elements may have used any of our builds. Put on one zero, their energies agreed within 0.13 meV per atom in nine of ten, but about one magnetic run in fifty ended in another state."}, "notes": ["A learned potential took the relaxation's first steps, and DFT finished it. No distortion of lower symmetry was looked for, except any that an order of spins or orbitals brings, so the crystal may be unstable against one.", "The values with spin–orbit coupling rest on a further run, with no atom moved and the spins started along c. All the others leave it out.", "The hull is built from a list of measured and predicted phases of these elements, in the same method. Most of those were relaxed by a learned potential and then loosely by DFT, which in a few left the potential's cell as it was.", "In our tests the cohesive energies of 22 transition metals missed by 0.4 eV per atom on average, and a compound carries its elements' errors in proportion.", "The states at the Fermi level are averaged over about 0.1 eV.", "A label such as Ca1 counts that element's sites, in the structure's order.", "Our list of phases has no other structure of this formula, so none was compared.", "r²SCAN puts the magnetic metals Cr, Fe and Co too low in energy beside many of their compounds, so one that has been made can seem unstable, most of all where that element is among its competing phases. In our tests, the formation energies of CoSb, Co₂P, Zr₂Co, HfCo₂, FeGe, FeSi and Cr₃Si lay about 0.1 to 0.2 eV per atom above measured ones, but those of Pt's alloys with Cr or Fe (CrPt₃, FePt, FePt₃ and Fe₃Pt) lay about as far below. r²SCAN puts grey tin, the reference for Sn, about 0.1 eV per atom too far below white tin, the metal (against the real difference in Mehl et al., arXiv:2010.07168). So a metal's formation energy can be about 0.1 eV too high for each Sn atom, as our fit to measured intermetallics also finds, with a wide scatter. That changes its energy above the hull only where elemental Sn is a competing phase.", "r²SCAN can give a metal moments that are too large, or that the real one lacks, and can choose the wrong order."], "caution": "Some of these results are doubtful; see the notes after them.", "structure": {"cell": {"a": 14.344, "b": 4.702, "c": 12.08, "beta": 93.64}, "sites": [["Ca", "4i", 0.1967, 0, 0.7944], ["Ca", "4i", 0.3648, 0, 0.4977], ["Ca", "4i", 0.4618, 0, 0.7974], ["Fe", "4i", 0.1722, 0, 0.0946], ["Sn", "2a", 0, 0, 0], ["Sn", "4i", 0.0106, 0, 0.6199], ["Sn", "4i", 0.1824, 0, 0.3182], ["Sn", "4i", 0.3449, 0, 0.0219]], "relaxed_in": "r²SCAN", "before_relaxation": {"source": "a calculated one from the Open Quantum Materials Database", "space_group": "C2/m", "cell": {"a": 14.348, "b": 4.695, "c": 12.065, "beta": 93.26}, "sites": [["Ca", "4i", 0.1953, 0, 0.7973], ["Ca", "4i", 0.3644, 0, 0.4984], ["Ca", "4i", 0.461, 0, 0.7973], ["Fe", "4i", 0.1708, 0, 0.0935], ["Sn", "2a", 0, 0, 0], ["Sn", "4i", 0.0118, 0, 0.621], ["Sn", "4i", 0.1839, 0, 0.3147], ["Sn", "4i", 0.343, 0, 0.021]]}}, "values": {"formation_energy_eV_per_atom": -0.512, "energy_above_hull_meV_per_atom": 98, "cohesive_energy_eV_per_atom": 3.49, "band_gap_eV": 0.0, "states_at_fermi_level_per_eV_per_atom": 0.31, "unenhanced_sommerfeld_coefficient_mJ_per_K2_per_mol_of_atoms": 0.72, "density_g_per_cm3": 4.83, "volume_Å3_per_atom": 27.1, "magnetic_order": "antiferromagnetic", "kind_of_order_is_decided_in_this_method": true, "net_moment_μB_per_formula_unit": 0.0, "formation_energy_with_spin_orbit_eV_per_atom": -0.513, "band_gap_with_spin_orbit_eV": 0.0, "states_at_fermi_level_with_spin_orbit_per_eV_per_atom": 0.31, "dimensions_of_bonding": 3, "is_polar": false, "nearest_neighbours_Å": {"Fe–Sn": 2.66, "Sn–Sn": 2.89, "Ca–Fe": 3.25, "Ca–Sn": 3.27}, "neighbours": {"Ca1": "2 Fe at 3.25 Å, 7 Sn (6 at 3.27 to 3.37 and 1 at 3.88 Å) and 3 Ca (1 at 3.80 and 2 at 4.11 Å) [1 more Fe at 3.67 Å]", "Ca2": "7 Sn (1 at 3.29, 4 at 3.33 and 2 at 3.42 Å) and 4 Ca (1 at 3.79, 1 at 3.87 and 2 at 4.05 Å)", "Ca3": "8 Sn at 3.28 to 3.42 Å, 2 Fe at 3.35 Å and 4 Ca (1 at 3.79, 1 at 3.80 and 2 at 4.11 Å)", "Fe": "5 Sn at 2.66 to 2.74 Å and 4 Ca (2 at 3.25 and 2 at 3.35 Å)", "Sn1": "2 Fe at 2.66 Å (180° apart), 4 Sn at 3.26 Å and 6 Ca (4 at 3.41 and 2 at 3.88 Å)", "Sn2": "2 Sn at 2.89 and 2.91 Å (102° apart) and 7 Ca (3 at 3.29, 2 at 3.33 and 2 at 3.42 Å)", "Sn3": "1 Fe at 2.70 Å, 1 Sn at 2.91 Å (Fe–Sn–Sn 105°) and 7 Ca at 3.27 to 3.37 Å", "Sn4": "3 Fe (1 at 2.68 and 2 at 2.74 Å), 2 Sn at 3.26 Å and 5 Ca at 3.28 to 3.42 Å"}, "lowest_mixture_of_other_formulas": [{"formula": "CaSn", "space_group": "Cmcm", "share_of_atoms": 0.667, "formation_energy_eV_per_atom": -0.75, "structure_is_from": "the Materials Project"}, {"formula": "CaSn2", "space_group": "R-3m", "share_of_atoms": 0.2, "formation_energy_eV_per_atom": -0.548, "structure_is_by_analogy": true}, {"formula": "Fe", "share_of_atoms": 0.133}], "energy_above_that_mixture_meV_per_atom": 98}, "notes_on_the_results": {"notes": ["The formation energy is relative to fcc Ca, ferromagnetic bcc Fe and grey Sn.", "In its magnetic order, a distortion shifts atoms by up to 0.09 Å, which is averaged out in the structure that is given."]}, "run_times": {"relaxation_and_ground_state": ["The learned potential PET-OMat, first guess at the structure, which DFT may not use (15 atoms): 10 s on 4 vCPUs (AMD EPYC).", "r²SCAN single point (15 atoms, 24 k-points, spin-polarised): 21 s on 4 vCPUs (AMD EPYC).", "r²SCAN single point, 19 runs: from 10 s (15 atoms, 120 k-points, light settings) to 4.0 min (30 atoms, 160 k-points, spin-polarised) on 16 vCPUs, summing to 21 min.", "r²SCAN relaxation, 3 runs (spin-polarised): from 27 s (15 atoms, 96 k-points, 6 steps) to 7.7 min (30 atoms, 60 k-points, 7 steps) on 16 vCPUs, summing to 9.3 min.", "r²SCAN single point with band energies (30 atoms, 160 k-points, bands at 178 k-points, spin-polarised): 9.7 min on 16 vCPUs (Intel Xeon).", "r²SCAN single point with density of states (30 atoms, 24 k-points, 192-point k-mesh for the density of states, spin-polarised): 2.7 min on 16 vCPUs (Intel Xeon).", "r²SCAN+SOC single point with density of states (30 atoms, 24 k-points, 192-point k-mesh for the density of states): 13 min on 16 vCPUs (Intel Xeon).", "Together these used 15 vCPU-hours."]}}